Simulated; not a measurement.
{"formula": "PbCO3", "space_group": "Pnma", "property": "relaxed structure and ground state", "method": {"name": "B3LYP", "program": "dft", "in_general": "The crystal is relaxed with density functional theory in a plane-wave PAW code, using B3LYP, a hybrid functional that was fitted to molecules, with a fifth of exact exchange, with spin. DFT starts from a learned potential's guess (PET-MAD or PET-OMat) where that lies near the starting structure, and from the starting structure too where the guess goes far. A few collinear magnetic orders are tried wherever a moment survives, and the relaxation keeps the starting symmetry unless such an order lowers it. All this is at 0 K, for perfectly ordered crystals, without zero-point energy, spin–orbit coupling, a Hubbard U or long-range dispersion forces. Here r²SCAN relaxes each crystal first and searches its magnetic orders. B3LYP then relaxes it again on a coarser k-mesh, and its energy is corrected to the usual mesh by the change that r²SCAN shows between the two. In HSE06, where we tested it, that leaves an error of about 2 meV per atom in an insulator, and up to 20 in a metal. Where both functionals give a crystal no moments and a gap of over 0.15 eV, and r²SCAN shows that the coarser mesh displaces its structure, that is corrected in the same way.", "caveats": ["Spin–orbit coupling, which is left out, may narrow this gap. In our tests on 186 insulators with lead, pooled over methods from PBE and r²SCAN to hybrids and G₀W₀, it took 0.3 eV off the gap in the median, and up to 1.4."]}, "structure": {"cell": {"a": 6.342, "b": 5.236, "c": 8.576}, "sites": [["Pb", "4c", 0.2479, 0.25, 0.083], ["C", "4c", 0.0815, 0.25, 0.739], ["O", "4c", 0.0873, 0.25, 0.589], ["O", "8d", 0.0845, 0.0373, 0.814]], "relaxed_in": "B3LYP", "starting_structure": "a measured one from the Crystallography Open Database", "before_relaxation": {"space_group": "Pnma", "cell": {"a": 6.141, "b": 5.179, "c": 8.492}, "sites": [["Pb", "4c", 0.2456, 0.25, 0.083], ["C", "4c", 0.0872, 0.25, 0.7378], ["O", "4c", 0.0965, 0.25, 0.587], ["O", "8d", 0.0889, 0.0356, 0.814]]}}, "values": {"volume_Å3_per_atom": 14.24, "density_g_per_cm3": 6.23, "formation_energy_eV_per_atom": -1.467, "band_gap_eV": 5.3, "least_direct_gap_eV": 5.3, "magnetic_order": "none"}, "measured": ["Measured at an unlisted temperature: a = 6.141 Å, b = 5.179 Å and c = 8.492 Å (Chevrier et al., Zeitschrift für Kristallographie, 1992; COD 9008411). The relaxed volume is 5.4% larger. In the measured cell, the relaxed fractional coordinates put every atom within 0.06 Å of its measured place."], "notes_on_the_results": {"notes": ["Relaxed PbCO₃: space group Pnma, 20 atoms in the primitive cell, 14.24 Å³ per atom, 6.23 g/cm³", "Neighbours: Pb has 9 O at 2.61 to 2.82 Å. C has 3 O at 1.29 Å. O1 has 1 C at 1.29 Å and 3 Pb (1 at 2.61 and 2 at 2.82 Å). O2 has 1 C at 1.29 Å and 3 Pb (1 at 2.71, 1 at 2.74 and 1 at 2.76 Å). The shortest Pb–C distance is 3.13 Å.", "Formation energy: −1.467 eV per atom, from fcc Pb (space group Fm-3m), graphite (space group P6_3/mmc) and O₂ molecules.", "Magnetism: no moments.", "r²SCAN had relaxed the crystal to 13.49 Å³ per atom.", "Band gap (B3LYP): 5.30 eV, direct, at Γ. Spin–orbit coupling, which is left out, may narrow this gap. In our tests on 186 insulators with lead, pooled over methods from PBE and r²SCAN to hybrids and G₀W₀, it took 0.3 eV off the gap in the median, and up to 1.4. On this structure r²SCAN's gap is 3.88 eV, and direct."]}, "run_times": {"this_calculation": ["r²SCAN single point, 3 runs (20 atoms): from 9 s (18 k-points) to 21 s (120 k-points) on 4 vCPUs (Intel Xeon), summing to 43 s.", "r²SCAN relaxation (20 atoms, 36 k-points, 9 steps): 25 s on 4 vCPUs (Intel Xeon).", "r²SCAN relaxation (20 atoms, 144 k-points, 2 steps): 11 s on 16 vCPUs (Intel Xeon).", "B3LYP relaxation (20 atoms, 18 k-points, 9 steps): 67 s on 16 vCPUs (Intel Xeon).", "r²SCAN single point with band energies (20 atoms, 36 k-points, bands at 72 k-points): 7 s on 16 vCPUs (AMD EPYC).", "r²SCAN single point with band energies (20 atoms, 36 k-points, bands at 4 k-points): 12 s on 4 vCPUs (Intel Xeon).", "B3LYP single point (20 atoms, 24 k-points): 14 s on 16 vCPUs (AMD EPYC).", "Together these used 32 vCPU-minutes."]}}